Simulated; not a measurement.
{"formula": "C32H28Br2CuN4", "space_group": "P-1", "property": "relaxed structure and formation energy", "method": {"name": "r²SCAN+rVV10", "program": "dft", "known_error": "On molecular and organic crystals with hydrogen in our tests, none with a Hubbard U, it put 14 formation energies 0.1 eV per atom below their measured enthalpies, and made volumes 5% too small, on average. Its competing phases and elements may have used any of our builds. Put on one zero, their energies agreed within 0.13 meV per atom in nine of ten, but about one magnetic run in fifty ended in another state."}, "notes": ["The hull is built from a list of measured and predicted phases of these elements, in the same method. Most of those were relaxed by a learned potential and then loosely by DFT, which in a few left the potential's cell as it was.", "In our tests the cohesive energies of 22 transition metals missed by 0.4 eV per atom on average, and a compound carries its elements' errors in proportion.", "The formation energy leaves out zero-point energy, which matters with so much hydrogen.", "The cohesive energy is relative to free atoms, and not to free molecules.", "An organic compound can lie far above the hull and still keep, since its bonds change only over high barriers.", "The groups are judged by their atoms' distances, and leave out bonds to metals.", "A label such as N1 counts that element's sites, in the structure's order.", "The formation energy is relative to N₂ molecules, H₂ molecules, fcc Cu, graphite and solid Br₂.", "Our list of phases has no other structure of this formula, so none was compared.", "r²SCAN binds monovalent Cu in halides too weakly against divalent Cu and the metal, by 0.3 to 0.5 eV for each Cu atom in our tests against measurement. So it makes the real CuCl, CuBr and CuI unstable, and halides with less Cu too stable.", "Without a U, the gap in r²SCAN+rVV10 of a compound with moments on an open d shell can be several times too narrow.", "r²SCAN+rVV10 can choose the wrong magnetic order, or give one to a crystal that really has none."], "caution": "Some of these results are doubtful; see the notes after them.", "values": {"formation_energy_eV_per_atom": -0.035, "energy_above_hull_meV_per_atom": 183, "cohesive_energy_eV_per_atom": 5.09, "band_gap_eV": 1.32, "gap_is_direct": false, "least_direct_gap_eV": 1.62, "density_g_per_cm3": 1.74, "volume_Å3_per_atom": 9.84, "magnetic_order": "ferromagnetic", "kind_of_order_is_decided_in_this_method": false, "net_moment_μB_per_formula_unit": 1.0, "covalent_groups_of_non_metals_per_formula_unit": {"C16H14N2": 2}, "dimensions_of_bonding": 0, "is_polar": false, "nearest_neighbours_Å": {"H–C": 1.08, "N–C": 1.32, "C–C": 1.38, "N–Cu": 1.94, "Cu–Br": 2.46}, "neighbours": {"N1": "2 C at 1.32 and 1.38 Å (107° apart) and 1 Cu at 1.94 Å", "N2": "3 C (1 at 1.34, 1 at 1.38 and 1 at 1.45 Å)", "H1, H2, H3, H4, H5, H6, H7, H8, H9, H10, H11, H12, H13 and H14": "1 C at 1.08 to 1.09 Å", "Cu": "2 N at 1.94 Å (180° apart) and 2 Br at 2.46 Å [CuN₂Br₂ square]", "C1 and C15": "3 C at 1.40 to 1.47 Å", "C2, C3, C5, C6, C7, C8, C9, C11, C14 and C16": "1 H at 1.08 to 1.09 Å and 2 C at 1.39 to 1.40 Å (C–C–C 120 to 121°)", "C4 and C12": "1 N at 1.38 Å and 2 C at 1.38 to 1.47 Å", "C10": "3 H at 1.09 Å and 1 N at 1.45 Å", "C13": "1 H at 1.08 Å and 2 N at 1.32 and 1.34 Å (N–C–N 111°)", "Br": "1 Cu at 2.46 Å"}, "lowest_mixture_of_other_formulas": [{"formula": "C", "share_of_atoms": 0.425}, {"formula": "CH4", "space_group": "I-43m", "share_of_atoms": 0.261, "formation_energy_eV_per_atom": -0.258, "structure_is_from": "the Materials Project"}, {"formula": "NH4Br", "space_group": "P-43m", "share_of_atoms": 0.179, "formation_energy_eV_per_atom": -0.6, "structure_is_from": "the Materials Project"}, {"formula": "NH3", "space_group": "P2_13", "share_of_atoms": 0.119, "formation_energy_eV_per_atom": -0.365, "structure_is_from": "the Materials Project"}, {"formula": "Cu", "share_of_atoms": 0.015}], "energy_above_that_mixture_meV_per_atom": 183}, "structure": {"cell": {"a": 6.058, "b": 7.329, "c": 15.351, "alpha": 101.73, "beta": 96.97, "gamma": 94.05}, "sites": [["N", "2i", 0.1957, 0.1962, 0.0845], ["N", "2i", 0.4789, 0.4098, 0.1362], ["H", "2i", 0.0193, 0.9188, 0.5742], ["H", "2i", 0.1121, 0.6463, 0.2941], ["H", "2i", 0.1569, 0.3779, 0.527], ["H", "2i", 0.1874, 0.4914, 0.8142], ["H", "2i", 0.2027, 0.8366, 0.4484], ["H", "2i", 0.2495, 0.2268, 0.3451], ["H", "2i", 0.2412, 0.8745, 0.8894], ["H", "2i", 0.2501, 0.5731, 0.6799], ["H", "2i", 0.2676, 0.5003, 0.9293], ["H", "2i", 0.3569, 0.3217, 0.8467], ["H", "2i", 0.4001, 0.045, 0.6517], ["H", "2i", 0.4322, 0.2628, -0.0006], ["H", "2i", 0.4332, 0.1729, 0.4618], ["H", "2i", 0.5099, 0.0202, 0.8093], ["Cu", "1a", 0, 0, 0], ["C", "2i", 0.0231, 0.1867, 0.2225], ["C", "2i", 0.0692, 0.908, 0.6431], ["C", "2i", 0.0823, 0.1744, 0.312], ["C", "2i", 0.186, 0.2652, 0.1743], ["C", "2i", 0.1916, 0.8852, 0.8202], ["C", "2i", 0.2708, 0.6393, 0.3338], ["C", "2i", 0.2826, 0.9786, 0.6863], ["C", "2i", 0.3229, 0.7471, 0.4204], ["C", "2i", 0.3166, 0.371, 0.5662], ["C", "2i", 0.3217, 0.4675, 0.8633], ["C", "2i", 0.3438, 0.9658, 0.775], ["C", "2i", 0.3626, 0.4021, 0.2072], ["C", "2i", 0.3728, 0.2858, 0.0639], ["C", "2i", 0.3683, 0.4804, 0.6526], ["C", "2i", 0.4244, 0.5231, 0.2967], ["C", "2i", 0.4712, 0.2576, 0.5294], ["Br", "2i", 0.1557, 0.7624, 0.0759]], "relaxed_in": "r²SCAN+rVV10", "before_relaxation": {"source": "a measured one from the Crystallography Open Database", "space_group": "P-1", "cell": {"a": 6.051, "b": 7.505, "c": 15.625, "alpha": 102.51, "beta": 96.5, "gamma": 94.69}, "sites": [["N", "2i", 0.1952, 0.1968, 0.0867], ["N", "2i", 0.4744, 0.4157, 0.1371], ["H", "2i", 0.0235, 0.9227, 0.5881], ["H", "2i", 0.1409, 0.6555, 0.2992], ["H", "2i", 0.188, 0.3778, 0.5334], ["H", "2i", 0.2061, 0.4935, 0.8245], ["H", "2i", 0.2171, 0.8157, 0.4432], ["H", "2i", 0.2215, 0.2249, 0.3378], ["H", "2i", 0.2401, 0.8801, 0.8749], ["H", "2i", 0.2705, 0.5552, 0.6751], ["H", "2i", 0.2926, 0.4708, 0.9195], ["H", "2i", 0.3564, 0.3377, 0.8361], ["H", "2i", 0.3848, 0.0324, 0.6575], ["H", "2i", 0.4134, 0.277, 0.0123], ["H", "2i", 0.4419, 0.1916, 0.4713], ["H", "2i", 0.4873, 0.0089, 0.8013], ["Cu", "1a", 0, 0, 0], ["C", "2i", 0.0215, 0.1842, 0.2245], ["C", "2i", 0.0684, 0.9113, 0.6454], ["C", "2i", 0.08, 0.1742, 0.3091], ["C", "2i", 0.1859, 0.2633, 0.1736], ["C", "2i", 0.1968, 0.8868, 0.8168], ["C", "2i", 0.2725, 0.6426, 0.3332], ["C", "2i", 0.2828, 0.9784, 0.6872], ["C", "2i", 0.3216, 0.7427, 0.4189], ["C", "2i", 0.325, 0.3738, 0.5662], ["C", "2i", 0.3289, 0.4614, 0.8606], ["C", "2i", 0.3435, 0.9644, 0.7731], ["C", "2i", 0.3591, 0.4049, 0.2096], ["C", "2i", 0.3697, 0.2938, 0.0684], ["C", "2i", 0.3751, 0.4811, 0.6518], ["C", "2i", 0.4209, 0.5195, 0.296], ["C", "2i", 0.4746, 0.2618, 0.5289], ["Br", "2i", 0.1567, 0.7708, 0.0709]]}}, "measured": ["Measured at 100 K: a = 6.051 Å, b = 7.505 Å, c = 15.625 Å, α = 102.51°, β = 96.50° and γ = 94.69° (Kounavi et al., CrystEngComm, 2015; COD 7221846). The relaxed volume is 3.6% smaller. In the measured cell, the relaxed fractional coordinates put every atom but H within 0.12 Å of its measured place, and every H within 0.31 Å. A measured place of H is often rough, above all where it was found with X-rays, which hardly see H and put it too near the atom that it is bonded to. One C atom's nearest N in the measured crystal lies at 1.35 Å, and in the relaxed one those two lie 1.38 Å apart. Either the calculation or the measurement may be at fault, since published coordinates are often much less sure than the cell."], "notes_on_the_results": {"notes": ["DFT reaches this structure both by itself and after a learned potential has taken the relaxation's first steps. No distortion of lower symmetry was looked for, except any that an order of spins or orbitals brings, so the crystal may be unstable against one.", "The lowest orders that were compared lie within 1 meV per magnetic atom of each other, so in this method the crystal would order only below about 10 K, if at all, unless other pairs of spins couple more strongly.", "The strongest bonds, judged by their lengths, form separate CuC₃₂N₄H₂₈Br₂ groups, and the shortest contact between those is H–H at 2.11 Å. Between atoms other than H it is N–C at 3.16 Å.", "The magnetic order is undecided, since the lowest states are too close to rank with confidence.", "The band gap runs from the top of the valence bands at the zone-boundary point k = (0, 0.5, −0.5) in the majority spin to the bottom of the conduction bands at the zone-boundary point k = (0.5, −0.5, 0.5) in the other. The least direct gap within one spin lies at the zone-boundary point k = (0.5, 0, 0). Here k is in the reciprocal axes of the conventional cell."]}, "run_times": {"relaxation_and_ground_state": ["The learned potential PET-MAD, first guess at the structure, which DFT may not use (67 atoms): 51 s on 4 vCPUs (AMD EPYC).", "r²SCAN+rVV10 single point, 15 runs: from 5 s (67 atoms, 12 k-points, light settings) to 19 s (67 atoms, 16 k-points, spin-polarised, light settings) on 16 vCPUs, summing to 2.9 min.", "r²SCAN+rVV10 relaxation, 6 runs (spin-polarised): from 25 s (67 atoms, 12 k-points, 9 steps) to 49 s (67 atoms, 18 k-points, 13 steps) on 16 vCPUs, summing to 3.6 min.", "r²SCAN+rVV10 single point with band energies, 2 runs (67 atoms, 64 k-points, spin-polarised): 58 s (bands at 82 k-points) and 95 s (bands at 60 k-points) on 16 vCPUs.", "Together these used 2.5 vCPU-hours."]}}